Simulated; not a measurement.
{"formula": "Ag2SnBi", "space_group": "P4/mmm", "property": "optical response and colour of a metal", "method": {"name": "r²SCAN", "program": "dft", "known_error": "In our tests on 21 metals, its reflectance near 633 nm missed the measured one by 4 percentage points in the median, but by 19 to 28 in copper, TiN and AuAl₂, and in an earlier test by 38 in VN."}, "notes": ["The spectrum is that of independent particles, without local fields or spin–orbit coupling. The free electrons' damping isn't calculated, but taken as 0.1 eV. The transitions between bands are smeared by 0.1 eV, and their lifetimes, which would smooth peaks and dips, are left out.", "A reflectance is a flat surface's at normal incidence, and the colour is that of its mirror reflection in daylight. They and ε are means over polarisations. The film is free-standing and has that mean ε, and the sunlight is AM1.5G. The sphere is far smaller than the wavelength, and a value for a range is a mean over photon energy.", "r²SCAN puts the filled d bands of Ag too high, so any transitions from them begin too low, in a true metal by some tenths of an eV.", "The lowest plasmon is taken as the first energy at which ε₁ rises through zero with an ε₂ under 2, or under 5 if that zero is sharp. The strongest peak of energy loss can lie far higher. Over 8 eV ε₁ often grazes zero, so the plasmon can be many eV wide, and another zero could have counted. Its energy hasn't been tested against measurement.", "The remaining notes are on the crystal's structure and ground state.", "r²SCAN puts grey tin, the reference for Sn, about 0.1 eV per atom too far below white tin, the metal (against the real difference in Mehl et al., arXiv:2010.07168). So a metal's formation energy can be about 0.1 eV too high for each Sn atom, as our fit to measured intermetallics also finds, with a wide scatter. That changes its energy above the hull only where elemental Sn is a competing phase."], "structure": {"cell": {"a": 3.788, "c": 6.498}, "sites": [["Ag", "2g", 0, 0, 0.2263], ["Sn", "1c", 0.5, 0.5, 0], ["Bi", "1d", 0.5, 0.5, 0.5]], "relaxed_in": "r²SCAN", "starting_structure": "a calculated one from the Alexandria database"}, "values": {"unscreened_plasma_energy_of_free_electrons_eV": 7.07, "least_unscreened_plasma_energy_over_polarisations_eV": 6.46, "polarisation_of_plasmon_and_onset": "across c", "lowest_plasmon_eV": 11.13, "interband_onset_eV": null, "reflectance_percent": {"450 nm": 63, "550 nm": 73, "633 nm": 74, "650 nm": 74}, "permittivity_at_633_nm": {"ε1": -18, "ε2": 20}, "interband_ε2": {"0.5 eV": 76, "0.75 eV": 67, "1 eV": 50, "1.25 eV": 32, "1.5 eV": 25, "2 eV": 19, "3 eV": 14, "5 eV": 3.9}, "plasmonic_quality_−ε1/ε2_at_633_nm": 0.9, "colour_CIELAB": {"L*": 88, "a*": 0, "b*": 7, "C*": 7}, "sunlight_absorbed_by_an_opaque_piece_percent": 24, "daylight_through_a_10_nm_film_percent": 23, "width_of_hyperbolic_range_eV": 0.0, "absorption_of_a_small_sphere_in_water_um2_per_um3": {"400 to 700 nm": 14, "700 to 1350 nm": 2.8}, "mean_interband_ε2_from_800_to_2500_nm": 49}, "ground_state": {"method": "r²SCAN", "program": "dft", "energy_above_hull_meV_per_atom": 195, "magnetic_order": "none"}, "notes_on_the_results": {"notes": ["The free electrons' plasma energy is 7.07 eV (7.4 across c and 6.5 along c). The plasmon is given for light polarised across c, where the crystal conducts best. With the transitions between bands, the lowest plasmon lies at 11.13 eV, where that polarisation's ε₁ rises through zero and ε₂, with the free electrons' part, is 0.89.", "For light polarised across c, the ε₂ of the transitions between bands is already over 1 at 0.3 eV, the lowest energy that is looked at, so no onset is given. A clear window, in which it stays under 1 just above the plasmon, is looked for only where the plasmon lies under 5 eV.", "At 633 nm, depending on the polarisation, it reflects 72% across c and 77% along c, a contrast of 5 points.", "Between 0.5 and 5 eV, a small sphere of it in water absorbs with its most prominent peak at 3.64 eV, where its cross-section for each volume is 40 μm² per μm³ and ε is −3.6 + 7.9i for the polarisation that absorbs most. By 5 eV that cross-section has risen further, to 131. The sphere's plasmon needs ε₁ near −3.5 and a small ε₂."]}, "run_times": {"this_property": ["r²SCAN single point with independent-particle optics (4 atoms, 640 k-points, 320-point k-mesh for the optics, 63 bands, k·p interpolation between the k-points): 49 s on 4 vCPUs (Intel Xeon)."]}}